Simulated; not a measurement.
{"formula": "Li3OsCl8", "space_group": "C222", "property": "relaxed structure and formation energy", "method": {"name": "r²SCAN", "program": "dft", "known_error": "On oxides and halides in our tests, it missed measured formation enthalpies by 0.07 eV per atom and volumes by 1% on average. Its competing phases and elements may have used any of our builds. Put on one zero, their energies agreed within 0.13 meV per atom in nine of ten, but about one magnetic run in fifty ended in another state."}, "notes": ["A learned potential took the relaxation's first steps, and DFT finished it. No distortion of lower symmetry was looked for, except any that an order of spins or orbitals brings, so the crystal may be unstable against one.", "The values with spin–orbit coupling rest on a further run, with no atom moved and the spins started along c. All the others leave it out.", "The hull is built from a list of measured and predicted phases of these elements, in the same method. Most of those were relaxed by a learned potential and then loosely by DFT, which in a few left the potential's cell as it was.", "In our tests the cohesive energies of 22 transition metals missed by 0.4 eV per atom on average, and a compound carries its elements' errors in proportion.", "A label such as Li1 counts that element's sites, in the structure's order.", "The formation energy is relative to bcc Li, hcp Os and Cl₂ molecules.", "Our list of phases has no other structure of this formula, so none was compared.", "Its gap is called direct or indirect in the zone of the magnetic cell, which is twice as large as the crystal's primitive cell and folds its bands.", "With spin–orbit coupling a gap in r²SCAN is usually too narrow, so it needn't be nearer the real one than the gap without.", "The magnetic orders were compared without spin–orbit coupling, which is strong on Os, and can change which is lowest.", "r²SCAN can choose the wrong magnetic order, or give one to a crystal that really has none."], "caution": "Some of these results are doubtful; see the notes after them.", "structure": {"cell": {"a": 7.433, "b": 9.917, "c": 7.502}, "sites": [["Li", "2a", 0, 0, 0], ["Li", "4k", 0.25, 0.25, 0.819], ["Os", "2d", 0, 0, 0.5], ["Cl", "4g", 0, 0.2392, 0], ["Cl", "4h", 0, 0.2309, 0.5], ["Cl", "8l", 0.2229, 0.0024, 0.7177]], "relaxed_in": "r²SCAN", "before_relaxation": {"source": "a calculated one from the Alexandria database", "space_group": "C222", "cell": {"a": 7.64, "b": 10.156, "c": 7.616}, "sites": [["Li", "2a", 0, 0, 0], ["Li", "4k", 0.25, 0.25, 0.8255], ["Os", "2d", 0, 0, 0.5], ["Cl", "4g", 0, 0.2344, 0], ["Cl", "4h", 0, 0.2265, 0.5], ["Cl", "8l", 0.2176, 0.0045, 0.7162]]}}, "values": {"formation_energy_eV_per_atom": -1.304, "energy_above_hull_meV_per_atom": 41, "cohesive_energy_eV_per_atom": 3.24, "band_gap_eV": 0.73, "gap_is_direct": true, "least_direct_gap_eV": 0.73, "density_g_per_cm3": 2.97, "volume_Å3_per_atom": 23.04, "magnetic_order": "antiferromagnetic", "kind_of_order_is_decided_in_this_method": true, "net_moment_μB_per_formula_unit": 0.0, "formation_energy_with_spin_orbit_eV_per_atom": -1.305, "band_gap_with_spin_orbit_eV": 0.62, "dimensions_of_bonding": 3, "is_polar": false, "nearest_neighbours_Å": {"Os–Cl": 2.29, "Li–Cl": 2.3}, "neighbours": {"Li1": "6 Cl (2 at 2.37 and 4 at 2.69 Å, the nearest two 180° apart) [LiCl₆ octahedron, uneven bonds, angles 76 to 104°]", "Li2": "6 Cl (2 at 2.30, 2 at 2.58 and 2 at 3.04 Å) [LiCl₆ octahedron, uneven bonds, angles 70 to 108°]", "Os": "6 Cl (2 at 2.29 and 4 at 2.33 Å) [OsCl₆ octahedron]", "Cl1": "3 Li (2 at 2.30 and 1 at 2.37 Å)", "Cl2": "1 Os at 2.29 Å and 2 Li at 3.04 Å", "Cl3": "1 Os at 2.33 Å and 2 Li at 2.58 and 2.69 Å"}, "shortest_distances_of_other_pairs_Å": {"Li–Li": 3.38, "Li–Os": 3.75}, "lowest_mixture_of_other_formulas": [{"formula": "LiCl", "space_group": "Fm-3m", "share_of_atoms": 0.5, "formation_energy_eV_per_atom": -2.071, "structure_is_from": "the Materials Project"}, {"formula": "OsCl5", "space_group": "P-1", "share_of_atoms": 0.5, "formation_energy_eV_per_atom": -0.619, "structure_is_from": "OQMD"}], "energy_above_that_mixture_meV_per_atom": 41}, "notes_on_the_results": {"notes": ["Through its 6 Cl, Li1 shares edges with 4 Li and 2 Os. Through its 6 Cl, Li2 shares edges with 2 Li and 2 Os, and corners with 4 Li (Li–Cl–Li 173 to 175°). Through its 6 Cl, Os shares edges with 6 Li.", "Without a U, the gap in r²SCAN of a compound with moments on an open d shell can be several times too narrow."]}, "run_times": {"relaxation_and_ground_state": ["The learned potential PET-MAD, first guess at the structure, which DFT may not use (12 atoms): 13 s on 4 vCPUs (AMD EPYC).", "r²SCAN single point, 10 runs: from 13 s (12 atoms, 48 k-points, light settings) to 39 s (12 atoms, 144 k-points, spin-polarised) on 4 vCPUs (Intel Xeon), summing to 3.8 min.", "r²SCAN single point, 4 runs (spin-polarised): from 9 s (24 atoms, 24 k-points, light settings) to 29 s (24 atoms, 72 k-points) on 16 vCPUs (Intel Xeon), summing to 75 s.", "r²SCAN relaxation (12 atoms, 72 k-points, spin-polarised, 7 steps): 14 s on 16 vCPUs (Intel Xeon).", "r²SCAN single point with band energies, 3 runs (24 atoms, spin-polarised): from 17 s (24 k-points, bands at 8 k-points) to 61 s (72 k-points, bands at 66 k-points) on 16 vCPUs (Intel Xeon), summing to 1.9 min.", "r²SCAN+SOC single point with band energies, 2 runs (24 atoms, 24 k-points): 38 s (bands at 8 k-points) and 67 s (with a search for the band edges over many further k-points) on 16 vCPUs (Intel Xeon).", "Together these used 99 vCPU-minutes."]}}